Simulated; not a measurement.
{"formula": "Ba3RuO7", "space_group": "P4/mbm", "property": "phonon spectrum", "method": {"name": "harmonic phonons by finite displacements in r²SCAN", "program": "Our DFT code for the forces and phonopy 4.13 for the interpolation, with our own scripts for the force constants and sums", "known_error": "In our tests of r²SCAN, 11 of 136 crystals with a measured structure had an imaginary mode, and in 7 crystals whose lowest mode was at 20i to 73i cm⁻¹, VASP's lay within 9 cm⁻¹ of it."}, "notes": ["The force constants are from frozen waves at 6 distinct wavevectors, on a superlattice that is at least 11 Å across.", "The electrons are smeared by 0.15 eV, which weakens any anomaly that comes from the Fermi surface.", "The zone's boundary is listed only where a wave doubles the cell.", "In a metal an imaginary mode can depend on the functional: in our test on a compound without moments, one of about 70i cm⁻¹ in r²SCAN was a real 75 in PBEsol.", "The k-points can move a metal's low modes far: in our tests a denser mesh raised one by half in one metal, and made a large imaginary one real in another.", "The dispersion's lines are in the reciprocal axes of the conventional cell, and run from Γ up to the wave that doubles the primitive cell. A point with * is interpolated, which is least sure for the lowest branches, and can make a real mode imaginary.", "A negative frequency is an imaginary one."], "caution": "Some of these results are doubtful; see the notes after them.", "structure": {"cell": {"a": 7.775, "c": 5.684}, "sites": [["Ba", "2a", 0, 0, 0], ["Ba", "4h", 0.1816, 0.6816, 0.5], ["Ru", "2d", 0, 0.5, 0], ["O", "2b", 0, 0, 0.5], ["O", "4g", 0.1685, 0.6685, 0], ["O", "8k", 0.3821, 0.8821, 0.233]], "relaxed_in": "r²SCAN", "starting_structure": "a calculated one from the Alexandria database"}, "values": {"has_imaginary_modes": true, "most_imaginary_frequency_cm-1": -117, "most_imaginary_at": "Γ", "highest_frequency_cm-1": 735, "optical_frequencies_at_gamma_cm-1": [-117, -117, -21, 32, 32, 33, 39, 47, 47, 48, 62, 87, 87, 89, 96, 96, 106, 106, 108, 110, 111, 113, 117, 117, 137, 140, 145, 148, 148, 151, 165, 165, 179, 184, 184, 211, 226, 226, 252, 350, 356, 356, 371, 385, 385, 416, 434, 434, 439, 450, 453, 560, 560, 576, 590, 604, 604, 629, 634, 684, 684, 704, 735], "frequencies_at_zone_boundary_cm-1": {"Z": [-115, -115, 14, 26, 30, 30, 39, 39, 60, 60, 70, 70, 75, 75, 87, 89, 89, 89, 99, 99, 106, 113, 114, 118, 118, 118, 152, 152, 158, 170, 178, 180, 184, 184, 208, 209, 209, 227, 241, 245, 245, 293, 349, 349, 365, 365, 410, 415, 419, 432, 436, 444, 444, 445, 567, 580, 580, 582, 607, 607, 649, 658, 658, 701, 706, 714], "R": [-95, -95, -31, -31, 34, 34, 45, 45, 65, 65, 68, 68, 80, 80, 84, 84, 100, 100, 102, 102, 118, 118, 122, 122, 124, 124, 141, 141, 146, 146, 161, 161, 185, 185, 214, 214, 222, 222, 227, 227, 271, 271, 355, 355, 368, 368, 415, 415, 427, 427, 435, 435, 446, 446, 546, 546, 603, 603, 628, 628, 649, 649, 681, 681, 709, 709], "X": [-79, -79, -31, -31, 32, 32, 36, 36, 60, 60, 68, 68, 74, 74, 81, 81, 87, 87, 96, 96, 105, 105, 109, 109, 110, 110, 120, 120, 127, 127, 153, 153, 161, 161, 183, 183, 206, 206, 215, 215, 230, 230, 358, 358, 365, 365, 381, 381, 426, 426, 435, 435, 453, 453, 560, 560, 563, 563, 632, 632, 654, 654, 663, 663, 724, 724], "M": [-72, -72, 38, 38, 39, 39, 56, 56, 59, 59, 64, 64, 67, 67, 72, 72, 96, 96, 97, 97, 100, 100, 127, 127, 129, 129, 131, 131, 136, 136, 158, 158, 169, 169, 170, 170, 186, 186, 223, 223, 246, 246, 347, 347, 359, 359, 393, 393, 420, 420, 434, 434, 455, 455, 560, 560, 576, 576, 607, 607, 632, 632, 693, 693, 720, 720], "A": [-63, -63, -43, -43, 46, 46, 48, 48, 61, 61, 82, 82, 84, 84, 86, 86, 94, 94, 96, 96, 102, 102, 123, 123, 129, 129, 131, 131, 146, 146, 161, 161, 210, 210, 215, 215, 217, 217, 228, 228, 263, 263, 344, 344, 388, 388, 420, 420, 422, 422, 434, 434, 443, 443, 567, 567, 582, 582, 603, 603, 671, 671, 680, 680, 708, 708]}, "dispersion_cm-1": {"(ζ, 0, 0)": {"ζ = 0": [-117, -117, -21, 0, 0, 0, 32, 32, 33, 39, 47, 47, 48, 62, 87, 87, 89, 96, 96, 106, 106, 108, 110, 111, 113, 117, 117, 137, 140, 145, 148, 148, 151, 165, 165, 179, 184, 184, 211, 226, 226, 252, 350, 356, 356, 371, 385, 385, 416, 434, 434, 439, 450, 453, 560, 560, 576, 590, 604, 604, 629, 634, 684, 684, 704, 735], "ζ = 1/4*": [-103, -94, -48, 16, 26, 29, 32, 36, 40, 49, 50, 59, 65, 68, 80, 84, 95, 96, 99, 100, 105, 105, 106, 107, 115, 116, 125, 132, 132, 135, 145, 154, 159, 159, 161, 190, 196, 202, 206, 221, 223, 246, 352, 359, 362, 367, 382, 384, 418, 434, 435, 435, 451, 453, 560, 560, 567, 573, 624, 630, 630, 634, 678, 679, 711, 733], "ζ = 1/2": [-79, -79, -31, -31, 32, 32, 36, 36, 60, 60, 68, 68, 74, 74, 81, 81, 87, 87, 96, 96, 105, 105, 109, 109, 110, 110, 120, 120, 127, 127, 153, 153, 161, 161, 183, 183, 206, 206, 215, 215, 230, 230, 358, 358, 365, 365, 381, 381, 426, 426, 435, 435, 453, 453, 560, 560, 563, 563, 632, 632, 654, 654, 663, 663, 724, 724]}, "(ζ, ζ, 0)": {"ζ = 0": [-117, -117, -21, 0, 0, 0, 32, 32, 33, 39, 47, 47, 48, 62, 87, 87, 89, 96, 96, 106, 106, 108, 110, 111, 113, 117, 117, 137, 140, 145, 148, 148, 151, 165, 165, 179, 184, 184, 211, 226, 226, 252, 350, 356, 356, 371, 385, 385, 416, 434, 434, 439, 450, 453, 560, 560, 576, 590, 604, 604, 629, 634, 684, 684, 704, 735], "ζ = 1/4*": [-84, -68, -59, -29, 31, 34, 38, 45, 49, 51, 63, 64, 69, 74, 76, 85, 89, 92, 96, 98, 102, 105, 105, 109, 112, 120, 126, 130, 134, 140, 150, 155, 160, 160, 165, 187, 197, 207, 211, 216, 233, 241, 353, 354, 364, 365, 379, 388, 418, 432, 434, 435, 452, 454, 560, 560, 562, 580, 607, 631, 633, 653, 663, 690, 713, 731], "ζ = 1/2": [-72, -72, 38, 38, 39, 39, 56, 56, 59, 59, 64, 64, 67, 67, 72, 72, 96, 96, 97, 97, 100, 100, 127, 127, 129, 129, 131, 131, 136, 136, 158, 158, 169, 169, 170, 170, 186, 186, 223, 223, 246, 246, 347, 347, 359, 359, 393, 393, 420, 420, 434, 434, 455, 455, 560, 560, 576, 576, 607, 607, 632, 632, 693, 693, 720, 720]}, "(0, 0, ζ)": {"ζ = 0": [-117, -117, -21, 0, 0, 0, 32, 32, 33, 39, 47, 47, 48, 62, 87, 87, 89, 96, 96, 106, 106, 108, 110, 111, 113, 117, 117, 137, 140, 145, 148, 148, 151, 165, 165, 179, 184, 184, 211, 226, 226, 252, 350, 356, 356, 371, 385, 385, 416, 434, 434, 439, 450, 453, 560, 560, 576, 590, 604, 604, 629, 634, 684, 684, 704, 735], "ζ = 1/4*": [-116, -116, -22, 32, 32, 37, 37, 46, 52, 52, 53, 55, 85, 87, 87, 88, 88, 93, 98, 100, 100, 113, 115, 119, 122, 122, 142, 147, 147, 152, 162, 165, 184, 184, 186, 190, 190, 193, 213, 235, 235, 274, 353, 353, 375, 375, 377, 384, 415, 439, 439, 442, 446, 450, 569, 570, 570, 586, 603, 603, 641, 662, 673, 673, 703, 732], "ζ = 1/2": [-115, -115, 14, 26, 30, 30, 39, 39, 60, 60, 70, 70, 75, 75, 87, 89, 89, 89, 99, 99, 106, 113, 114, 118, 118, 118, 152, 152, 158, 170, 178, 180, 184, 184, 208, 209, 209, 227, 241, 245, 245, 293, 349, 349, 365, 365, 410, 415, 419, 432, 436, 444, 444, 445, 567, 580, 580, 582, 607, 607, 649, 658, 658, 701, 706, 714]}}, "density_of_states": {"bin_width_cm-1": 40, "percent_of_modes": [3, 11, 16, 12, 6, 7, 2, 0, 3, 5, 6, 4, 0, 2, 4, 4, 5, 3, 1], "percent_imaginary": 5.6}, "mean_frequency_cm-1": null, "zero_point_energy_meV_per_atom": null, "vibrational_entropy_J_per_K_mol_atoms": null, "isochoric_heat_capacity_J_per_K_mol_atoms": null}, "ground_state": {"method": "r²SCAN", "program": "our DFT code", "energy_above_hull_meV_per_atom": 136, "magnetic_order": "none"}, "notes_on_the_results": {"notes": ["The imaginary modes weren't calculated again with more k-points, although too few can make one where the bands are steep.", "There are imaginary modes at 6 of the 6 wavevectors that were calculated. The lowest calculated mode is 117i cm⁻¹ at Γ. It has 91% of its kinetic energy on O, and moves the atoms mostly perpendicular to c. O moves furthest. So the crystal, as calculated, would distort at 0 K, unless zero-point motion prevents it. Heat can make such a structure stable, which harmonic phonons can't show.", "The sums over the modes don't count as values, since they need every mode to be real. With every imaginary mode, which is 5.6% of all, taken as a real one of the same size, the sums over the zone give a mean frequency of 265 cm⁻¹, a zero-point energy of 49.4 meV per atom, and at 298 K an entropy of 30.2 and a heat capacity of 20.9 J/(K·mol of atoms). The lowest gap in the spectrum runs from 293 to 344 cm⁻¹.", "It's calculated as a metal, without LO–TO splitting, so if the real crystal has a gap, the top of each band of modes may be too low.", "The remaining notes are on the crystal's structure and ground state.", "The ground state's bands, in r²SCAN, touch or overlap only slightly, and that functional can close a real gap."]}, "run_times": {"this_property": ["Our DFT code, r²SCAN single point (22 atoms, 128 k-points): 32 s on 4 vCPUs (AMD EPYC).", "Our DFT code, r²SCAN single point, 52 runs: from 26 s (22 atoms, 128 k-points) to 2.4 min (44 atoms, 4×4×4 k-mesh) on 16 vCPUs, summing to 53 min.", "phonopy, phonon spectrum and thermal properties from given force constants (22 atoms): 2 s on 4 vCPUs (Intel Xeon).", "phonopy, phonon density of states from given force constants (22 atoms): 1 s on 4 vCPUs (Intel Xeon).", "phonopy, phonon dispersion from given force constants (22 atoms): 1 s on 4 vCPUs (Intel Xeon).", "Together these used 14 vCPU-hours."]}}